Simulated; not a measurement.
{"formula": "Fe3Si", "space_group": "P6_3/mmc", "property": "relaxed structure and formation energy", "method": {"name": "r²SCAN", "program": "dft", "known_error": "On magnetic metals in our tests, it missed measured formation enthalpies by 0.08 eV per atom and volumes by 2% on average. Its competing phases and elements may have used any of our builds. Put on one zero, their energies agreed within 0.13 meV per atom in nine of ten, but about one magnetic run in fifty ended in another state."}, "notes": ["A learned potential took the relaxation's first steps, and DFT finished it. No distortion of lower symmetry was looked for, except any that an order of spins or orbitals brings, so the crystal may be unstable against one.", "The hull is built from a list of measured and predicted phases of these elements, in the same method. Most of those were relaxed by a learned potential and then loosely by DFT, which in a few left the potential's cell as it was.", "In our tests the cohesive energies of 22 transition metals missed by 0.4 eV per atom on average, and a compound carries its elements' errors in proportion.", "The states at the Fermi level are averaged over about 0.1 eV.", "The formation energy is relative to ferromagnetic bcc Fe and diamond Si.", "r²SCAN puts the magnetic metals Cr, Fe and Co too low in energy beside many of their compounds, so one that has been made can seem unstable, most of all where that element is among its competing phases. In our tests, the formation energies of CoSb, Co₂P, Zr₂Co, HfCo₂, FeGe, FeSi and Cr₃Si lay about 0.1 to 0.2 eV per atom above measured ones, but those of Pt's alloys with Cr or Fe (CrPt₃, FePt, FePt₃ and Fe₃Pt) lay about as far below.", "r²SCAN can give a metal moments that are too large, or that the real one lacks, and can choose the wrong order."], "caution": "Some of these results are doubtful; see the notes after them.", "values": {"formation_energy_eV_per_atom": -0.158, "energy_above_hull_meV_per_atom": 60, "cohesive_energy_eV_per_atom": 4.82, "band_gap_eV": 0.0, "states_at_fermi_level_per_eV_per_atom": 0.56, "unenhanced_sommerfeld_coefficient_mJ_per_K2_per_mol_of_atoms": 1.33, "density_g_per_cm3": 7.09, "volume_Å3_per_atom": 11.45, "magnetic_order": "ferromagnetic", "kind_of_order_is_decided_in_this_method": true, "net_moment_μB_per_formula_unit": 7.15, "dimensions_of_bonding": 3, "is_polar": false, "nearest_neighbours_Å": {"Fe–Fe": 2.49, "Fe–Si": 2.52}, "neighbours": {"Fe": "8 Fe (2 at 2.49, 4 at 2.53 and 2 at 2.55 Å) and 4 Si (2 at 2.52 and 2 at 2.55 Å) [anticuboctahedron]", "Si": "12 Fe (6 at 2.52 and 6 at 2.55 Å) [anticuboctahedron]"}, "shortest_distances_of_other_pairs_Å": {"Si–Si": 3.58}, "lowest_mixture_of_other_formulas": [{"formula": "Fe5Si", "space_group": "P-3m1", "share_of_atoms": 0.6, "formation_energy_eV_per_atom": -0.156, "structure_is_from": "Alexandria"}, {"formula": "Fe5Si3", "space_group": "P6_3/mcm", "share_of_atoms": 0.4, "formation_energy_eV_per_atom": -0.239, "structure_is_from": "the Materials Project"}], "energy_above_that_mixture_meV_per_atom": 31, "lower_form_from_the_search_of_magnetic_orders": {"space_group": "Cmcm", "cell": {"a": 5.247, "b": 8.466, "c": 4.146}, "sites": [["Fe", "4c", 0, 0.1285, 0.25], ["Fe", "8g", 0.2359, 0.3848, 0.25], ["Si", "4c", 0, 0.6479, 0.25]]}}, "measured": ["Measured on Fe3Si (Fm-3m): band gap 0 eV (metallic, no gap).", "Measured on Fe3Si (gupeiite, Fm-3m): density 7.15 g/cm³.", "Measured on Fe3Si (Fm-3m): density 7.191 g/cm³ (single crystal, 293 K).", "Measured on Fe3Si (D0_3, Fm-3m): density 7.25 g/cm³ (from lattice parameters).", "Measured on Fe3Si (Fm-3m): formation enthalpy -80.39 kJ/mol (298 K, calorimetry by Körber and Oelsen).", "Measured on Fe3Si (Fm-3m): formation enthalpy -93.8 kJ/mol (298 K).", "Measured on Fe3Si (Fm-3m): formation enthalpy -0.243 eV/atom (298 K).", "Measured on Fe3Si (DO3, Fm-3m): saturation moment per atom 1.2 μB (extrapolated to 0 K).", "Measured on Fe3Si (D0_3, Fm-3m): saturation moment per atom 1.15 μB (polycrystal, 300 K, MPMS magnetometry).", "Measured on Fe3Si (D0_3, Fm-3m): saturation moment per atom 1.27 μB (6.5 K, bulk, prepared at 800 C).", "Measured on Fe3Si (Fm-3m): volume 11.34 Å³/atom (diffraction).", "Measured on Fe3Si (Fm-3m): volume 11.24 Å³/atom (diffraction)."], "structure": {"cell": {"a": 5.047, "c": 4.154}, "sites": [["Fe", "6h", 0.8352, 0.6704, 0.25], ["Si", "2c", "1/3", "2/3", 0.25]], "relaxed_in": "r²SCAN", "before_relaxation": {"source": "a calculated one from the Open Quantum Materials Database", "space_group": "P6_3/mmc", "cell": {"a": 5.011, "c": 4.116}, "sites": [["Fe", "6h", 0.8344, 0.6688, 0.25], ["Si", "2c", "1/3", "2/3", 0.25]]}}, "notes_on_the_results": {"notes": ["The search of magnetic orders also led to another form, with space group Cmcm and 11.51 Å³ per atom, which is 26 meV per atom lower. That form is ferromagnetic, with moments of up to 2.78 μB within atomic spheres.", "Neighbours in that form: Fe1 has 8 Fe (2 at 2.49 and 6 at 2.50 Å) and 4 Si (2 at 2.63 and 2 at 2.81 Å). Fe2 has 4 Si (2 at 2.43, 1 at 2.44 and 1 at 2.55 Å) and 8 Fe at 2.48 to 2.85 Å. Si has 12 Fe at 2.43 to 2.81 Å [distorted anticuboctahedron]. The shortest Si–Si distance is 3.25 Å.", "The other values and the later notes are of the crystal, and not of that form.", "The crystal lies 60 meV per atom above another structure of this formula, one from our own calculations in space group Pm-3n. That structure has a formation energy of −0.217 eV per atom and 11.7 Å³ per atom, and is listed with 8 atoms in its primitive cell. On its own mesh of k-points, that structure's gap is zero in r²SCAN.", "Another structure of this formula, a measured one (COD 9015475) in space group Fm-3m, lies 44 meV per atom below the crystal.", "The relaxed crystal is itself among the listed phases, one built by analogy with a form of Fe₃Ge."]}, "run_times": {"relaxation_and_ground_state": ["The learned potential PET-OMat, first guess at the structure, which DFT may not use (8 atoms): 9 s on 4 vCPUs (AMD EPYC).", "r²SCAN single point, 9 runs: from 7 s (8 atoms, 150 k-points, spin-polarised) to 49 s (8 atoms, 640 k-points, spin-polarised, light settings) on 4 vCPUs (AMD EPYC), summing to 2.9 min.", "r²SCAN single point, 9 runs (16 atoms, spin-polarised): from 7 s (320 k-points, light settings) to 28 s (480 k-points) on 16 vCPUs (AMD EPYC), summing to 2.2 min.", "r²SCAN relaxation, 7 runs (spin-polarised): from 12 s (8 atoms, 576 k-points, 9 steps) to 27 s (16 atoms, 210 k-points, 11 steps) on 16 vCPUs (AMD EPYC), summing to 2.5 min.", "r²SCAN single point with band energies (8 atoms, 1,200 k-points, bands at 209 k-points, spin-polarised): 10 s on 16 vCPUs (AMD EPYC).", "Together these used 90 vCPU-minutes."]}}